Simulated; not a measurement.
{"formula": "MnAsO4", "space_group": "Pnma", "property": "Bader charges", "method": {"name": "r²SCAN+U (U = 1.7 eV on Mn), with Bader's analysis of the density", "program": "our DFT code", "known_error": "In our tests on over 100 crystals, our DFT code's and VASP's mean charges of an element differed by 0.01 e in the median, and by about 0.3 e at most, in perchlorates, where our DFT code's match a calculation with all the electrons."}, "notes": ["Sites are numbered by element in the order of the structure's list, and are given only where an element's atoms differ by 0.05 e or more.", "A Bader charge is not an oxidation state: in a salt it's usually smaller, and in an alloy it also counts how the atoms share the space.", "Our own script averages the atoms' charges, and gives any maximum of the density on a bond between two like atoms of a non-metal or metalloid to those atoms.", "The remaining notes are on the crystal's structure and ground state.", "In our tests on oxides, the gap in r²SCAN with a U missed measured ones by 0.5 eV on average, and was about as often too wide as too narrow.", "r²SCAN+U can choose the wrong magnetic order, or give one to a crystal that really has none."], "caution": "The crystal's structure or ground state is in some doubt; see the notes after the results.", "values": {"mean_charges_e": {"Mn": 1.92, "As": 2.84, "O": -1.19}, "charges_of_unlike_sites_e": {"O1": -1.17, "O2": -1.15, "O3": -1.21}, "mean_basin_volumes_Å3": {"Mn": 8.5, "As": 7.5, "O": 14.8}}, "structure": {"cell": {"a": 10.073, "b": 6.033, "c": 4.958}, "sites": [["Mn", "4c", 0.2197, 0.25, 0.0719], ["As", "4c", 0.4043, 0.25, 0.5899], ["O", "4c", 0.0683, 0.25, 0.8505], ["O", "4c", 0.3823, 0.25, 0.2538], ["O", "8d", 0.1727, 0.5369, 0.2505]], "relaxed_in": "r²SCAN+U (U = 1.7 eV on Mn)", "starting_structure": "a calculated one from the Alexandria database"}, "ground_state": {"method": "r²SCAN+U", "program": "our DFT code", "energy_above_hull_meV_per_atom": 36, "magnetic_order": "antiferromagnetic"}, "notes_on_the_results": {"notes": ["The remaining notes are on the crystal's structure and ground state.", "The crystal lies 36 meV per atom above another structure of this formula, a measured one (COD 4344916) in space group P2_1/c.", "In rougher runs, whose k-points may differ, another magnetic order lies only 2.0 meV per Mn above the one that is given, and has a gap in r²SCAN+U that is about 0.6 eV narrower."]}, "run_times": {"this_property": ["Our DFT code, r²SCAN+U single point with Bader charges (24 atoms, 120 k-points, spin-polarised): 45 s on 16 vCPUs (AMD EPYC)."]}}